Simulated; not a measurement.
{"material": "amorphous Mg₀.₉La₀.₁O₁.₀₅ on 4H-SiC", "family": "amorphous insulators on GaN and silicon carbide", "design": {"channel": "4H-SiC", "host": "Mg", "guest": "La", "share": 0.1, "nitrogen": 0}, "what": "one cell of amorphous Mg₀.₉La₀.₁O₁.₀₅", "formula": "La6Mg55O64", "method": "Quenched from the melt with the learned potential PET-MAD, which also gave the vibrations, and relaxed with its cell in r²SCAN (our DFT code). The gap with vibrations is from one snapshot, so its difference from the gap at rest is noisy. A gap is at Γ. It passes over one filled level for every 20 anions, and up to as many empty ones that are spread over fewer than ten atoms. The optical permittivity is from r²SCAN in VASP.", "check_against_measurements": {"summary": "Barriers for holes were compared with 18 photoemission values from three groups, mostly of simple oxides on GaN. A change of insulator within one group's values was 0.63 eV off, against 1.03 eV for predicting no change, but among the metal oxides alone it was hardly better than predicting no change. Barriers for electrons failed the same check (1.6 eV off, no better than no change), and oxynitrides, the interface's own dipole and the other properties are unchecked.", "properties": {"barrier for holes": {"bar": "missed, with an error in a change of 0.63 eV, where 0.5 was allowed and predicting no change gives 1.03", "least_change_taken_as_resolved": "0.65 eV"}}, "failed": {"barrier for electrons": "an error in a change of 1.63 eV, against a bar of 0.50 and 1.60 for predicting no change"}}, "known_limit": "Against 12 measured cases on GaN and SiC, ten of this method's conduction edges were within about 0.8 eV, as often high as low. MgO's was about 3 eV too low, and that of an oxide of Al and Ti 1.5 eV too high. So a change in the barrier for electrons between insulators was no better than predicting none.", "caveats": ["By our own rule, a cell is partly crystallised if its cations' strongest Bragg peak is over half a perfect crystal's. Glassy ones have 0.15 to 0.4 of it, and some lie between.", "The hybrid's gaps of these glasses can miss those of real films by about 2 eV either way. Silica's is 9.9 eV against a measured 8.9 (Afanas'ev and Stesmans, 2000), and MgO's barriers on GaN are 2.3 eV for holes and 0.1 for electrons, against a measured 1.2 and 2.8 (Supardan and colleagues, 2019)."], "quench_ps": 14.4, "partly_crystallised": false, "density_g_cm3": 3.404, "optical_permittivity_zz": 3.033, "gap_ev": {"r2scan": 3.481, "hse06": 4.415, "dielectric_dependent_pbe0": 5.871, "dielectric_dependent_pbe0_with_vibrations": 5.66}, "cations": {"La": {"anions_around": 6.667, "median_bond_angstrom": 2.478}, "Mg": {"anions_around": 4.418, "median_bond_angstrom": 2.006}}, "largest_force_left_ev_angstrom": 0.025, "structure_from_learned_potential": {"lattice_angstrom": [[11.558, 0.0, 0.0], [0.0, 11.558, 0.0], [0.0, 0.0, 11.558]], "sites_fractional": [["Mg", 0.6338, 0.6753, 0.9388], ["O", 0.3331, 0.0678, 0.3728], ["O", 0.2617, 0.2055, 0.1268], ["O", 0.773, 0.345, 0.1537], ["Mg", 0.8753, 0.6016, 0.998], ["La", 0.7814, 0.7336, 0.2911], ["O", 0.5052, 0.1184, 0.7689], ["Mg", 0.1941, 0.814, 0.2161], ["Mg", 0.4842, 0.4411, 0.9753], ["Mg", 0.9536, 0.3663, 0.106], ["Mg", 0.2397, 0.8668, 0.732], ["O", 0.3476, 0.2503, 0.8849], ["O", 0.758, 0.909, 0.4265], ["O", 0.3783, 0.5918, 0.3671], ["Mg", 0.5077, 0.9334, 0.1209], ["Mg", 0.8067, 0.0645, 0.48], ["Mg", 0.4296, 0.2094, 0.0527], ["O", 0.2605, 0.38, 0.3598], ["Mg", 0.1614, 0.7402, 0.9689], ["Mg", 0.7084, 0.5041, 0.1711], ["O", 0.6729, 0.9577, 0.8902], ["Mg", 0.7212, 0.9956, 0.2792], ["O", 0.9882, 0.2416, 0.248], ["O", 0.3449, 0.9065, 0.1746], ["O", 0.5614, 0.2871, 0.9669], ["Mg", 0.8898, 0.8317, 0.5302], ["O", 0.3769, 0.4575, 0.1077], ["Mg", 0.041, 0.1346, 0.1285], ["O", 0.5488, 0.7064, 0.7937], ["O", 0.0086, 0.2358, 0.9946], ["Mg", 0.0295, 0.6175, 0.1678], ["O", 0.2852, 0.3736, 0.6161], ["O", 0.2663, 0.6225, 0.9134], ["Mg", 0.3483, 0.4656, 0.488], ["O", 0.7589, 0.2042, 0.8873], ["O", 0.8025, 0.7325, 0.9238], ["O", 0.6699, 0.6892, 0.5119], ["O", 0.2005, 0.061, 0.9157], ["O", 0.856, 0.587, 0.1644], ["Mg", 0.5858, 0.0907, 0.6273], ["Mg", 0.361, 0.0798, 0.8484], ["O", 0.8235, 0.819, 0.6825], ["O", 0.4596, 0.0506, 0.0072], ["Mg", 0.1231, 0.6735, 0.6336], ["Mg", 0.9267, 0.805, 0.8109], ["Mg", 0.2987, 0.9437, 0.0058], ["Mg", 0.2572, 0.0636, 0.224], ["La", 0.7897, 0.52, 0.5034], ["La", 0.4472, 0.647, 0.1727], ["Mg", 0.7404, 0.8654, 0.0158], ["O", 0.7645, 0.1484, 0.3347], ["O", 0.3625, 0.9006, 0.8443], ["Mg", 0.528, 0.8853, 0.8031], ["Mg", 0.3827, 0.6462, 0.7915], ["O", 0.2303, 0.8284, 0.3844], ["O", 0.8961, 0.6753, 0.4428], ["La", 0.0315, 0.0953, 0.6757], ["O", 0.9532, 0.4044, 0.4234], ["O", 0.112, 0.2164, 0.4794], ["Mg", 0.7651, 0.2525, 0.7238], ["Mg", 0.7256, 0.3472, 0.9813], ["O", 0.2093, 0.005, 0.6234], ["O", 0.7626, 0.1076, 0.6353], ["O", 0.5547, 0.982, 0.2765], ["O", 0.1652, 0.5891, 0.4739], ["Mg", 0.6547, 0.2694, 0.2537], ["Mg", 0.2774, 0.3714, 0.7892], ["O", 0.0558, 0.8033, 0.556], ["Mg", 0.3441, 0.3312, 0.2231], ["Mg", 0.4895, 0.1222, 0.3415], ["O", 0.6996, 0.3691, 0.391], ["O", 0.62, 0.3259, 0.6818], ["O", 0.147, 0.873, 0.0607], ["Mg", 0.1919, 0.2289, 0.9589], ["Mg", 0.0275, 0.1207, 0.3677], ["O", 0.2313, 0.6503, 0.1715], ["Mg", 0.5848, 0.3305, 0.5128], ["O", 0.0978, 0.8155, 0.825], ["Mg", 0.3158, 0.7179, 0.4825], ["Mg", 0.3896, 0.9054, 0.3455], ["O", 0.9281, 0.9953, 0.8178], ["Mg", 0.1125, 0.5596, 0.8619], ["Mg", 0.6072, 0.1125, 0.9134], ["Mg", 0.2256, 0.5451, 0.3093], ["O", 0.0956, 0.0217, 0.2506], ["Mg", 0.7605, 0.9664, 0.7401], ["O", 0.9545, 0.0141, 0.0483], ["Mg", 0.6868, 0.7195, 0.6832], ["La", 0.0767, 0.3969, 0.5835], ["O", 0.1586, 0.4078, 0.9151], ["Mg", 0.0066, 0.3329, 0.8558], ["O", 0.2879, 0.7142, 0.6583], ["Mg", 0.0682, 0.9588, 0.9317], ["O", 0.9056, 0.3446, 0.7047], ["O", 0.6172, 0.6017, 0.2763], ["O", 0.6257, 0.5255, 0.0209], ["O", 0.9717, 0.0163, 0.4884], ["Mg", 0.0596, 0.7111, 0.4118], ["Mg", 0.5354, 0.6238, 0.4304], ["O", 0.1224, 0.256, 0.7441], ["Mg", 0.1371, 0.9291, 0.4833], ["O", 0.5143, 0.4856, 0.5336], ["O", 0.8015, 0.8934, 0.1729], ["O", 0.4679, 0.7907, 0.4363], ["O", 0.4416, 0.4654, 0.808], ["Mg", 0.8845, 0.1127, 0.9404], ["O", 0.0939, 0.4596, 0.188], ["O", 0.8776, 0.4422, 0.9339], ["O", 0.6025, 0.9201, 0.6506], ["La", 0.3005, 0.1772, 0.5422], ["O", 0.5126, 0.1778, 0.4987], ["O", 0.5818, 0.7871, 0.0652], ["Mg", 0.8692, 0.4981, 0.7705], ["Mg", 0.2185, 0.509, 0.0542], ["Mg", 0.0925, 0.3503, 0.323], ["O", 0.0411, 0.6268, 0.9985], ["O", 0.0254, 0.5623, 0.7203], ["Mg", 0.5716, 0.4921, 0.6964], ["Mg", 0.6111, 0.8503, 0.498], ["Mg", 0.8504, 0.3034, 0.33], ["Mg", 0.9834, 0.9059, 0.1687], ["O", 0.4923, 0.2433, 0.2235], ["Mg", 0.4994, 0.2867, 0.8008], ["O", 0.732, 0.5547, 0.7019], ["O", 0.0225, 0.7634, 0.2537]]}, "structure_after_r2scan": {"lattice_angstrom": [[11.29, -0.062, 0.069], [-0.062, 12.019, 0.077], [0.069, 0.077, 11.484]], "sites_fractional": [["Mg", 0.6284, 0.6869, 0.9493], ["O", 0.3266, 0.0671, 0.3776], ["O", 0.2592, 0.209, 0.1305], ["O", 0.7756, 0.346, 0.1503], ["Mg", 0.8749, 0.5979, 0.9914], ["La", 0.7831, 0.737, 0.2734], ["O", 0.5089, 0.1247, 0.7715], ["Mg", 0.1946, 0.8114, 0.2139], ["Mg", 0.4834, 0.447, 0.9776], ["Mg", 0.9586, 0.3645, 0.1088], ["Mg", 0.2399, 0.8663, 0.7308], ["O", 0.3516, 0.2498, 0.8875], ["O", 0.7611, 0.9058, 0.4258], ["O", 0.3799, 0.5919, 0.3744], ["Mg", 0.5078, 0.9362, 0.127], ["Mg", 0.812, 0.0548, 0.4783], ["Mg", 0.4345, 0.2116, 0.054], ["O", 0.2614, 0.3876, 0.3593], ["Mg", 0.1593, 0.7387, 0.9645], ["Mg", 0.7075, 0.5004, 0.1729], ["O", 0.6698, 0.9515, 0.8856], ["Mg", 0.7216, 0.9945, 0.2811], ["O", 0.9928, 0.2425, 0.2476], ["O", 0.3402, 0.9136, 0.1766], ["O", 0.566, 0.302, 0.9723], ["Mg", 0.8632, 0.8018, 0.5305], ["O", 0.3728, 0.4585, 0.112], ["Mg", 0.0423, 0.1367, 0.1259], ["O", 0.5472, 0.7135, 0.8003], ["O", 0.0068, 0.2392, 0.9935], ["Mg", 0.0292, 0.6178, 0.1672], ["O", 0.2961, 0.3714, 0.6122], ["O", 0.2711, 0.6251, 0.915], ["Mg", 0.3627, 0.4601, 0.4824], ["O", 0.7578, 0.1949, 0.8867], ["O", 0.803, 0.7347, 0.9307], ["O", 0.6708, 0.6997, 0.5209], ["O", 0.2022, 0.0648, 0.9313], ["O", 0.8535, 0.587, 0.1593], ["Mg", 0.585, 0.0942, 0.6262], ["Mg", 0.3617, 0.0829, 0.8538], ["O", 0.8118, 0.8168, 0.6889], ["O", 0.4669, 0.0566, 0.0134], ["Mg", 0.1148, 0.6747, 0.6297], ["Mg", 0.9234, 0.8112, 0.8106], ["Mg", 0.2961, 0.9428, 0.008], ["Mg", 0.2601, 0.0653, 0.2216], ["La", 0.778, 0.5194, 0.4852], ["La", 0.4536, 0.6395, 0.1758], ["Mg", 0.741, 0.8695, 0.0138], ["O", 0.7632, 0.144, 0.3354], ["O", 0.3604, 0.9094, 0.8459], ["Mg", 0.5253, 0.8829, 0.7984], ["Mg", 0.3849, 0.6425, 0.7882], ["O", 0.22, 0.828, 0.3868], ["O", 0.8902, 0.6676, 0.4291], ["La", 0.0257, 0.1057, 0.6706], ["O", 0.9518, 0.4024, 0.4249], ["O", 0.1155, 0.2255, 0.4774], ["Mg", 0.7678, 0.2464, 0.7217], ["Mg", 0.7376, 0.3315, 0.9804], ["O", 0.2026, 0.0032, 0.627], ["O", 0.768, 0.1068, 0.633], ["O", 0.551, 0.9849, 0.283], ["O", 0.1566, 0.5959, 0.4721], ["Mg", 0.6569, 0.2656, 0.2503], ["Mg", 0.2823, 0.3666, 0.7875], ["O", 0.0374, 0.7991, 0.5542], ["Mg", 0.3417, 0.3318, 0.2215], ["Mg", 0.4876, 0.1217, 0.3442], ["O", 0.6993, 0.3606, 0.3856], ["O", 0.6242, 0.3225, 0.6816], ["O", 0.1434, 0.8664, 0.0575], ["Mg", 0.1941, 0.2292, 0.9608], ["Mg", 0.0417, 0.1251, 0.3653], ["O", 0.2299, 0.6511, 0.1769], ["Mg", 0.5875, 0.3254, 0.5126], ["O", 0.0959, 0.8169, 0.8249], ["Mg", 0.3099, 0.7155, 0.4788], ["Mg", 0.3836, 0.9085, 0.3499], ["O", 0.929, 0.9956, 0.8131], ["Mg", 0.1195, 0.5566, 0.8593], ["Mg", 0.6094, 0.0998, 0.911], ["Mg", 0.224, 0.5458, 0.3135], ["O", 0.0946, 0.0256, 0.2455], ["Mg", 0.7572, 0.9643, 0.7338], ["O", 0.9581, 0.0188, 0.0449], ["Mg", 0.6864, 0.7056, 0.6915], ["La", 0.0837, 0.3997, 0.5795], ["O", 0.163, 0.4098, 0.9129], ["Mg", 0.0134, 0.334, 0.854], ["O", 0.2849, 0.716, 0.6579], ["Mg", 0.0704, 0.9582, 0.9289], ["O", 0.9118, 0.3369, 0.7063], ["O", 0.6281, 0.5968, 0.2904], ["O", 0.6039, 0.5491, 0.0392], ["O", 0.9814, 0.029, 0.4877], ["Mg", 0.0565, 0.7183, 0.4062], ["Mg", 0.537, 0.6327, 0.4374], ["O", 0.1333, 0.2542, 0.7442], ["Mg", 0.1254, 0.9258, 0.4909], ["O", 0.5311, 0.4836, 0.5279], ["O", 0.8009, 0.9014, 0.169], ["O", 0.4649, 0.7908, 0.4323], ["O", 0.4441, 0.4655, 0.8071], ["Mg", 0.891, 0.1122, 0.9349], ["O", 0.091, 0.4614, 0.1875], ["O", 0.8726, 0.441, 0.9293], ["O", 0.5931, 0.9328, 0.6452], ["La", 0.2983, 0.1757, 0.5491], ["O", 0.5096, 0.1809, 0.5002], ["O", 0.5817, 0.793, 0.0773], ["Mg", 0.8699, 0.4869, 0.763], ["Mg", 0.2163, 0.5124, 0.0558], ["Mg", 0.0932, 0.3522, 0.3217], ["O", 0.0447, 0.6197, 0.9958], ["O", 0.0295, 0.5545, 0.7181], ["Mg", 0.5755, 0.479, 0.6935], ["Mg", 0.6072, 0.8522, 0.5009], ["Mg", 0.8531, 0.294, 0.3383], ["Mg", 0.9877, 0.9119, 0.1651], ["O", 0.4903, 0.241, 0.2253], ["Mg", 0.5071, 0.2851, 0.8088], ["O", 0.7338, 0.5486, 0.6954], ["O", 0.0155, 0.7657, 0.2453]]}, "run_times": ["r²SCAN and HSE06 on the channel's crystal in our DFT code (8 atoms): 8 s on 16 vCPUs (Intel Xeon).", "melt, quench and vibrations of the glass with PET-MAD, 6 runs (125 atoms): 1,093 to 1,283 s each on 4 vCPUs (Intel Xeon).", "r²SCAN relaxation of the glass in our DFT code, 6 runs (125 atoms): 181 to 916 s each on 16 vCPUs (AMD EPYC, Intel Xeon).", "levels of the glass in our DFT code, once with HSE06 and twice with dielectric-dependent PBE0, 6 runs (125 atoms): 374 to 967 s each on 16 vCPUs (AMD EPYC, Intel Xeon).", "melt and quench of the insulator on the channel with PET-MAD, 10 runs (297 atoms): 786 to 1,968 s each on 16 vCPUs (AMD EPYC, Intel Xeon).", "r²SCAN relaxation of the stack in our DFT code, 10 runs (393 atoms): 232 to 644 s each on 16 vCPUs (Intel Xeon)."]}